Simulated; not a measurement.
{"formula": "CaTi2O4", "space_group": "I4_1/a", "property": "effective masses", "method": {"name": "r²SCAN+U without spin–orbit coupling or phonons, as the bare bands' conductivity masses, averaged over each edge's carriers at 300 K", "program": "The DFT code and BoltzTraP2 26.3.1"}, "notes": ["A carrier's mass is the harmonic mean over directions.", "The distance to the next band is the least at one k-point, among the states within 0.1 eV of the edge.", "The moments are held in their order, which a real crystal may have lost at 300 K. Another order, even of nearly the same energy, can halve or double a heavy mass.", "These masses can depend strongly on the U, and with the same U two codes differed by a quarter in one of our tests. Real carriers in such a crystal may hop as small polarons, which are left out.", "The remaining notes are on the crystal's structure and ground state.", "r²SCAN+U can choose the wrong magnetic order, or give one to a crystal that really has none.", "A U can give moments to a compound with one d electron that really has none, as it does the metal SrVO₃, and VO₂, whose ions really pair.", "With a U, an order of the d orbitals can distort a crystal far more than it really does."], "caution": "Some of these results are doubtful; see the notes after them.", "values": {"electron_mass_mₑ": 2.4, "electron_masses_by_direction_mₑ": {"in the ab plane": 1.9, "along c": 5.6}, "electron_density_of_states_mass_mₑ": 2.6, "effective_density_of_conduction_states_at_300_K_per_cm3": 1e+20, "distance_to_the_next_conduction_band_of_its_spin_eV": 0.0, "hole_mass_mₑ": 33, "hole_masses_by_direction_mₑ": {"in the ab plane": 45, "along c": 21}, "hole_density_of_states_mass_mₑ": 20, "effective_density_of_valence_states_at_300_K_per_cm3": 2.2e+21, "distance_to_the_next_valence_band_of_its_spin_eV": 0.0}, "structure": {"origin_choice": 2, "cell": {"a": 6.241, "c": 9.089}, "sites": [["Ca", "4a", 0, 0.25, 0.125], ["Ti", "8d", 0, 0, 0.5], ["O", "16f", 0.0133, 0.0343, 0.7319]], "relaxed_in": "r²SCAN+U (U = 1.4 eV on Ti)", "starting_structure": "a calculated one from the Open Quantum Materials Database"}, "ground_state": {"method": "r²SCAN+U", "program": "dft", "energy_above_hull_meV_per_atom": 72, "magnetic_order": "antiferromagnetic"}, "notes_on_the_results": {"notes": ["The magnetic cell is twice as large as the crystal's primitive cell. That folds the bands, so the next band can be the same one, brought from another wavevector.", "The remaining notes are on the crystal's structure and ground state.", "The crystal's relaxation began in space group Fd-3m with 14 atoms in the primitive cell, and didn't keep that symmetry.", "The crystal lies 72 meV per atom above another structure of this formula, a measured one (COD 1008153) in space group Cmcm."], "on_the_method": {"known_error": "We have no test on magnets or on bands as narrow as its holes', whose masses depend strongly on the functional and the U, and whose real carriers often hop as small polarons."}}, "run_times": {"this_property": ["r²SCAN+U single point with band energies, 6 runs (28 atoms, 100 k-points, spin-polarised): from 20 s (bands at 1 k-point) to 2.8 min (bands at 320 k-points) on 16 vCPUs (AMD EPYC), summing to 9.4 min.", "BoltzTraP2, band interpolation and Boltzmann transport (28 atoms, 16 bands, 245 irreducible k-points): 7 s on 4 vCPUs (AMD EPYC).", "Together these used 2.5 vCPU-hours."]}}